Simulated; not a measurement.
{"formula": "ZnNiTe3O8", "space_group": "C2", "property": "relaxed structure and formation energy", "method": {"name": "r²SCAN+U (U = 2.4 eV on Ni)", "program": "our DFT code", "known_error": "On oxides and halides with a U in our tests, it missed measured formation enthalpies by 0.03 eV per atom and volumes by 1% on average. Its competing phases and elements may have used any of our builds. Put on one zero, their energies agreed within 0.13 meV per atom in nine of ten, but about one magnetic run in fifty ended in another state."}, "notes": ["A learned potential took the relaxation's first steps, and DFT finished it. No distortion of lower symmetry was looked for, except any that an order of spins or orbitals brings, so the crystal may be unstable against one.", "The values with spin–orbit coupling rest on a further run, with no atom moved and the spins started along c. All the others leave it out. In our tests on six compounds, our DFT code and VASP differed by 0.01 eV per atom on average in the coupling's effect on the formation energy.", "The hull is built from a list of measured and predicted phases of these elements, in the same method. Most of those were relaxed by a learned potential and then loosely by DFT, which in a few left the potential's cell as it was.", "The energies of the metals with a U, and of O₂, F₂ and Cl₂, each have a shift that is fitted to measured formation enthalpies.", "A label such as Te1 counts that element's sites, in the structure's order.", "The formation energy is relative to hcp Zn, Ni's fitted energy, trigonal Te and O₂'s fitted energy.", "Our list of phases has no other structure of this formula, so none was compared.", "The relaxed crystal is itself among the listed phases, one from the Materials Project.", "Its gap is called direct or indirect in the zone of the magnetic cell, which is twice as large as the crystal's primitive cell and folds its bands.", "In our tests on oxides of divalent Mn or Ni, the gap in r²SCAN with a U was mostly too narrow, by up to 1.8 eV.", "r²SCAN+U can choose the wrong magnetic order, or give one to a crystal that really has none."], "structure": {"cell": {"a": 12.536, "b": 5.213, "c": 11.646, "beta": 98.86}, "sites": [["Zn", "4c", 0.2302, 0, 0.0969], ["Ni", "4c", 0.2341, 0.6104, 0.6046], ["Te", "2a", 0, 0.6465, 0], ["Te", "2b", 0, 0.9682, 0.5], ["Te", "4c", 0.1351, 0.9908, 0.8012], ["Te", "4c", 0.137, 0.61, 0.3101], ["O", "4c", 0.0808, 0.8732, 0.1047], ["O", "4c", 0.0812, 0.7394, 0.6033], ["O", "4c", 0.1138, 0.6736, 0.8863], ["O", "4c", 0.1135, 0.9371, 0.3851], ["O", "4c", 0.1982, 0.4407, 0.4475], ["O", "4c", 0.2011, 0.1597, 0.9375], ["O", "4c", 0.2318, 0.2796, 0.714], ["O", "4c", 0.2372, 0.3028, 0.226]], "relaxed_in": "r²SCAN+U (U = 2.4 eV on Ni)", "before_relaxation": {"source": "a calculated one from the Materials Project", "space_group": "C2", "cell": {"a": 12.477, "b": 5.194, "c": 11.592, "beta": 98.72}, "sites": [["Zn", "4c", 0.2305, 0, 0.0978], ["Ni", "4c", 0.2344, 0.6148, 0.6047], ["Te", "2a", 0, 0.6413, 0], ["Te", "2b", 0, 0.9768, 0.5], ["Te", "4c", 0.1335, 0.9933, 0.8006], ["Te", "4c", 0.1367, 0.6122, 0.3098], ["O", "4c", 0.0807, 0.8694, 0.1051], ["O", "4c", 0.0818, 0.7459, 0.6035], ["O", "4c", 0.1133, 0.6727, 0.8851], ["O", "4c", 0.1134, 0.9424, 0.3843], ["O", "4c", 0.1986, 0.4448, 0.4484], ["O", "4c", 0.2001, 0.1594, 0.9378], ["O", "4c", 0.2315, 0.2838, 0.7142], ["O", "4c", 0.2373, 0.3069, 0.2269]]}}, "values": {"formation_energy_eV_per_atom": -1.297, "energy_above_hull_meV_per_atom": 1, "band_gap_eV": 3.61, "gap_is_direct": true, "least_direct_gap_eV": 3.61, "density_g_per_cm3": 5.61, "volume_Å3_per_atom": 14.46, "magnetic_order": "antiferromagnetic", "kind_of_order_is_decided_in_this_method": true, "net_moment_μB_per_formula_unit": 0.0, "formation_energy_with_spin_orbit_eV_per_atom": -1.284, "band_gap_with_spin_orbit_eV": 3.59, "dimensions_of_bonding": 3, "is_polar": true, "nearest_neighbours_Å": {"Te–O": 1.88, "Zn–O": 2.0, "Ni–O": 2.02}, "neighbours": {"Zn": "6 O (5 at 2.00 to 2.17 and 1 at 2.46 Å) [ZnO₆ octahedron, uneven bonds, angles 72 to 109°]", "Ni": "6 O at 2.02 to 2.19 Å [NiO₆ octahedron, angles 73 to 100°]", "Te1": "4 O (2 at 1.88 and 2 at 2.10 Å)", "Te2": "4 O (2 at 1.88 and 2 at 2.10 Å, the nearest two 101° apart)", "Te3 and Te4": "4 O (3 at 1.88 to 1.97 and 1 at 2.27 to 2.34 Å)", "O1": "1 Te at 1.88 Å and 1 Zn at 2.00 Å (Te–O–Zn 126°)", "O2": "1 Te at 1.88 Å and 1 Ni at 2.03 Å (Te–O–Ni 129°)", "O3": "2 Te at 1.97 and 2.10 Å and 1 Zn at 2.14 Å", "O4": "2 Te at 1.96 and 2.10 Å and 1 Ni at 2.10 Å", "O5": "1 Te at 1.88 Å and 2 Ni at 2.02 and 2.05 Å", "O6": "1 Te at 1.89 Å and 2 Zn at 2.02 and 2.04 Å", "O7": "2 Te at 1.93 and 2.27 Å, 1 Ni at 2.15 Å and 1 Zn at 2.46 Å", "O8": "2 Te at 1.94 and 2.34 Å, 1 Zn at 2.17 Å and 1 Ni at 2.19 Å"}, "shortest_distances_of_other_pairs_Å": {"Zn–Ni": 3.48, "Zn–Zn": 3.53, "Ni–Ni": 3.63}, "lowest_mixture_of_other_formulas": [{"formula": "Ni2Te3O8", "space_group": "C2/c", "share_of_atoms": 0.5, "formation_energy_eV_per_atom": -1.225, "structure_is_from": "the Materials Project"}, {"formula": "Zn2Te3O8", "space_group": "C2/c", "share_of_atoms": 0.5, "formation_energy_eV_per_atom": -1.37, "structure_is_from": "the Materials Project"}], "energy_above_that_mixture_meV_per_atom": 1}, "notes_on_the_results": {"notes": ["Through its 6 O, Zn shares edges with 1 Ni and 2 Te, and corners with 2 Zn (Zn–O–Zn 121°) and 5 Te. Through its 6 O, Ni shares edges with 1 Zn and 2 Te, and corners with 2 Ni (Ni–O–Ni 126°) and 5 Te. Through its 4 O, each Te shares edges with 0 to 2 Zn, 0 to 2 Ni and 0 to 1 Te, and corners with 0 to 4 Zn, 0 to 4 Ni and 1 to 2 Te (Te–O–Te 121 to 122°).", "Occupations of the d shells' natural orbitals, out of 1 for each spin, with U = 2.4 eV on Ni: Ni, majority 1.00 × 3, 0.99 × 2 and minority 1.00 × 2, 0.99, 0.14, 0.12."]}, "run_times": {"relaxation_and_ground_state": ["The learned potential PET-OMat, first guess at the structure, which DFT may not use (26 atoms): 8 s on 4 vCPUs (Intel Xeon).", "Our DFT code, r²SCAN+U single point, 16 runs: from 22 s (26 atoms, 24 k-points, spin-polarised, light settings) to 3.1 min (26 atoms, 98 k-points, spin-polarised) on 4 vCPUs, summing to 18 min.", "Our DFT code, r²SCAN+U single point (52 atoms, 49 k-points, spin-polarised): 5 s on one H100 GPU.", "Our DFT code, r²SCAN+U relaxation (26 atoms, 24 k-points, spin-polarised, 9 steps): 2.5 min on 4 vCPUs (Intel Xeon 6975P-C).", "Our DFT code, r²SCAN+U single point with band energies, 2 runs (52 atoms, 49 k-points, spin-polarised): 7 s (bands at 19 k-points) and 7 s (bands at 45 k-points) on one H100 GPU.", "Our DFT code, r²SCAN+U single point with band energies (52 atoms, 49 k-points, bands at 30 k-points, spin-polarised): 2.1 min on 16 vCPUs (AMD EPYC).", "Our DFT code, r²SCAN+U single point with band energies (52 atoms, 10 k-points, bands at 11 k-points, spin-polarised): 81 s on 4 vCPUs (AMD EPYC 9R45).", "Our DFT code, r²SCAN+U+SOC single point with band energies (52 atoms, 10 k-points, bands at 11 k-points): 11 min on 32 vCPUs (Intel Xeon).", "Together these used 7.8 vCPU-hours and 19 s of an H100."]}}